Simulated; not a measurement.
{"series": "Fluorite oxides with 2 S on anion sites, in a cell of 32 formula units, stress-free", "what_changes": "the host", "about": "These values are gathered from the members' own records, and the series may have further members that aren't given here. A pair of members is compared in the methods that have both. The methods disagree on it if two put it in opposite orders, each by more than any stated margin, and it's otherwise too close to tell if one is within that margin. Signs are counted likewise. A percentage is null where the mean size is within the margin. Agreement between methods doesn't show that they're right.", "quantities": [{"quantity": "the monoclinic (P2₁/c) phase's energy over the polar phase's, in meV per formula unit", "methods_and_checks": ["DFT, from structures that the learned potential PET-MAD proposed. Each semilocal functional has its own relaxations, and any other method is a single point on those of r²SCAN+rVV10. The nearest checks against measurements follow, for r²SCAN+rVV10. The tetragonal phase's energy over the monoclinic's at 0 K, against the heats of that change in hot HfO2 and ZrO2: 28% too high on 2 values (mark 30%); the change is 98% off. This missed our marks. Whether the dopants with which one lab found a high remanent polarisation (Y, La, Sr, Ba, Nd, Sm and Er) favour polar over monoclinic HfO2, at 6.25%, more than those with a low one (Al, Ga, In, Mg, Co and Ni): 42 of 42 pairs go the right way. This met our marks. The order within either group wasn't tested. Which way HfO2's phases move with more Y, Sr, Ba, Mg or Ce, against experiment: 5 of 6 go the right way. This met our marks. The wrong one is Mg's."], "members": [{"member": "Hf0.5Zr0.5O2", "r²SCAN+rVV10": -47.3, "r²SCAN": -59.8, "PBEsol": -61.0, "LDA": -51.7, "HSE06": -68.7}, {"member": "HfO2", "r²SCAN+rVV10": -51.0, "r²SCAN": -64.2, "PBEsol": -63.9, "LDA": -55.7, "HSE06": -70.6}, {"member": "ZrO2", "r²SCAN+rVV10": -43.4, "r²SCAN": -55.4, "PBEsol": -57.8, "LDA": -48.3, "HSE06": -65.5}], "agreement": {"margin": 2.0, "all methods": {"on_each_member's_sign": {"agree": 3, "disagree": 0}, "on_each_pair's_order": {"agree": 2, "disagree": 0, "too_close_to_tell": 1}}, "r²SCAN against r²SCAN+rVV10": {"on_each_member's_sign": {"agree": 3, "disagree": 0}, "on_each_pair's_order": {"agree": 3, "disagree": 0}, "mean_difference": -12.6, "mean_absolute_difference_as_percent_of_the_mean_size": 26.6, "mean_absolute_difference_in_changes_between_members_as_percent_of_their_mean_size": 15.8}, "PBEsol against r²SCAN+rVV10": {"on_each_member's_sign": {"agree": 3, "disagree": 0}, "on_each_pair's_order": {"agree": 3, "disagree": 0}, "mean_difference": -13.7, "mean_absolute_difference_as_percent_of_the_mean_size": 28.9, "mean_absolute_difference_in_changes_between_members_as_percent_of_their_mean_size": 19.7}, "LDA against r²SCAN+rVV10": {"on_each_member's_sign": {"agree": 3, "disagree": 0}, "on_each_pair's_order": {"agree": 3, "disagree": 0}, "mean_difference": -4.67, "mean_absolute_difference_as_percent_of_the_mean_size": 9.9, "mean_absolute_difference_in_changes_between_members_as_percent_of_their_mean_size": 6.6}, "HSE06 against r²SCAN+rVV10": {"on_each_member's_sign": {"agree": 3, "disagree": 0}, "on_each_pair's_order": {"agree": 2, "disagree": 0, "too_close_to_tell": 1}, "mean_difference": -21.0, "mean_absolute_difference_as_percent_of_the_mean_size": 44.5, "mean_absolute_difference_in_changes_between_members_as_percent_of_their_mean_size": 32.9}}}, {"quantity": "the tetragonal (P4₂/nmc) phase's energy over the polar phase's, in meV per formula unit", "methods_and_checks": ["DFT, from structures that the learned potential PET-MAD proposed. Each semilocal functional has its own relaxations, and any other method is a single point on those of r²SCAN+rVV10. The nearest checks against measurements follow, for r²SCAN+rVV10. The tetragonal phase's energy over the monoclinic's at 0 K, against the heats of that change in hot HfO2 and ZrO2: 28% too high on 2 values (mark 30%); the change is 98% off. This missed our marks. Whether the dopants with which one lab found a high remanent polarisation (Y, La, Sr, Ba, Nd, Sm and Er) favour polar over monoclinic HfO2, at 6.25%, more than those with a low one (Al, Ga, In, Mg, Co and Ni): 42 of 42 pairs go the right way. This met our marks. The order within either group wasn't tested. Which way HfO2's phases move with more Y, Sr, Ba, Mg or Ce, against experiment: 5 of 6 go the right way. This met our marks. The wrong one is Mg's."], "members": [{"member": "Hf0.5Zr0.5O2", "note": "Its own record lists a doubt. The cell that is listed as tetragonal is so only on average. It has distorted with the cell's own period, and only 62% of the Hf and Zr that could have eight bonds keep them. An undistorted tetragonal phase would lie higher.", "r²SCAN+rVV10": 53.0, "r²SCAN": 46.3, "PBEsol": 47.6, "LDA": 46.9, "HSE06": 45.2}, {"member": "HfO2", "note": "Its own record lists a doubt. The cell that is listed as tetragonal is so only on average. It has distorted with the cell's own period, and only 31% of the Hf and Zr that could have eight bonds keep them. An undistorted tetragonal phase would lie higher.", "r²SCAN+rVV10": 60.3, "r²SCAN": 55.7, "PBEsol": 53.4, "LDA": 54.1, "HSE06": 48.7}, {"member": "ZrO2", "note": "Its own record lists a doubt. The cell that is listed as tetragonal is so only on average. It has distorted with the cell's own period, and only 62% of the Hf and Zr that could have eight bonds keep them. An undistorted tetragonal phase would lie higher.", "r²SCAN+rVV10": 38.6, "r²SCAN": 34.1, "PBEsol": 35.1, "LDA": 31.9, "HSE06": 33.1}], "agreement": {"margin": 2.0, "all methods": {"on_each_member's_sign": {"agree": 3, "disagree": 0}, "on_each_pair's_order": {"agree": 3, "disagree": 0}}, "r²SCAN against r²SCAN+rVV10": {"on_each_member's_sign": {"agree": 3, "disagree": 0}, "on_each_pair's_order": {"agree": 3, "disagree": 0}, "mean_difference": -5.27, "mean_absolute_difference_as_percent_of_the_mean_size": 10.4, "mean_absolute_difference_in_changes_between_members_as_percent_of_their_mean_size": 10.1}, "PBEsol against r²SCAN+rVV10": {"on_each_member's_sign": {"agree": 3, "disagree": 0}, "on_each_pair's_order": {"agree": 3, "disagree": 0}, "mean_difference": -5.27, "mean_absolute_difference_as_percent_of_the_mean_size": 10.4, "mean_absolute_difference_in_changes_between_members_as_percent_of_their_mean_size": 15.7}, "LDA against r²SCAN+rVV10": {"on_each_member's_sign": {"agree": 3, "disagree": 0}, "on_each_pair's_order": {"agree": 3, "disagree": 0}, "mean_difference": -6.33, "mean_absolute_difference_as_percent_of_the_mean_size": 12.5, "mean_absolute_difference_in_changes_between_members_as_percent_of_their_mean_size": 2.8}, "HSE06 against r²SCAN+rVV10": {"on_each_member's_sign": {"agree": 3, "disagree": 0}, "on_each_pair's_order": {"agree": 3, "disagree": 0}, "mean_difference": -8.3, "mean_absolute_difference_as_percent_of_the_mean_size": 16.4, "mean_absolute_difference_in_changes_between_members_as_percent_of_their_mean_size": 28.1}}}, {"quantity": "the polar phase's gap, in eV", "methods_and_checks": ["DFT, from structures that the learned potential PET-MAD proposed. Each semilocal functional has its own relaxations, and any other method is a single point on those of r²SCAN+rVV10. The gap counts a defect's level. The nearest checks against measurements follow. The HSE06 gap, against a film of Hf0.5Zr0.5O2: 6% too high on 1 value (mark 10%). This met our marks."], "members": [{"member": "Hf0.5Zr0.5O2", "r²SCAN+rVV10": 3.09, "r²SCAN": 3.09, "PBEsol": 2.63, "LDA": 2.57, "HSE06": 3.95}, {"member": "HfO2", "r²SCAN+rVV10": 3.31, "r²SCAN": 3.31, "PBEsol": 2.83, "LDA": 2.73, "HSE06": 4.18}, {"member": "ZrO2", "r²SCAN+rVV10": 2.86, "r²SCAN": 2.86, "PBEsol": 2.41, "LDA": 2.37, "HSE06": 3.7}], "agreement": {"margin": 0.03, "all methods": {"on_each_member's_sign": {"agree": 3, "disagree": 0}, "on_each_pair's_order": {"agree": 3, "disagree": 0}}, "r²SCAN against r²SCAN+rVV10": {"on_each_member's_sign": {"agree": 3, "disagree": 0}, "on_each_pair's_order": {"agree": 3, "disagree": 0}, "mean_difference": 0.0, "mean_absolute_difference_as_percent_of_the_mean_size": 0.0, "mean_absolute_difference_in_changes_between_members_as_percent_of_their_mean_size": 0.0}, "PBEsol against r²SCAN+rVV10": {"on_each_member's_sign": {"agree": 3, "disagree": 0}, "on_each_pair's_order": {"agree": 3, "disagree": 0}, "mean_difference": -0.463, "mean_absolute_difference_as_percent_of_the_mean_size": 15.0, "mean_absolute_difference_in_changes_between_members_as_percent_of_their_mean_size": 6.7}, "LDA against r²SCAN+rVV10": {"on_each_member's_sign": {"agree": 3, "disagree": 0}, "on_each_pair's_order": {"agree": 3, "disagree": 0}, "mean_difference": -0.53, "mean_absolute_difference_as_percent_of_the_mean_size": 17.2, "mean_absolute_difference_in_changes_between_members_as_percent_of_their_mean_size": 20.0}, "HSE06 against r²SCAN+rVV10": {"on_each_member's_sign": {"agree": 3, "disagree": 0}, "on_each_pair's_order": {"agree": 3, "disagree": 0}, "mean_difference": 0.857, "mean_absolute_difference_as_percent_of_the_mean_size": 27.8, "mean_absolute_difference_in_changes_between_members_as_percent_of_their_mean_size": 6.7}}}, {"quantity": "the barrier to uniform reversal by the tetragonal structure, in meV per formula unit", "methods_and_checks": ["DFT, from structures that the learned potential PET-MAD proposed. Each semilocal functional has its own relaxations, and any other method is a single point on those of r²SCAN+rVV10. A barrier is its top over the starting state, so it leaves out the larger climb from any lower structure on the way. Barriers have no measured values. The nearest checks against measurements follow, for r²SCAN+rVV10. The steepest slope of a uniform reversal's energy against its polarisation, on the route where it's least, against the coercive fields along c of (111) HfO2 films with Ce, Y or Zr: 7.7 times as large on 5 values (mark 50%). This missed our marks. Films switch by nuclei and moving walls."], "members": [{"member": "Hf0.5Zr0.5O2", "r²SCAN+rVV10": 90.8, "r²SCAN": 76.3, "PBEsol": 84.6, "LDA": 93.2, "HSE06": 71.3}, {"member": "HfO2", "r²SCAN+rVV10": 106.1, "r²SCAN": 95.8, "PBEsol": 98.2, "LDA": 106.2, "HSE06": 92.0}, {"member": "ZrO2", "r²SCAN+rVV10": 80.3, "r²SCAN": 70.8, "PBEsol": 77.2, "LDA": 84.7, "HSE06": 68.8}], "agreement": {"margin": 2.0, "all methods": {"on_each_member's_sign": {"agree": 3, "disagree": 0}, "on_each_pair's_order": {"agree": 3, "disagree": 0}}, "r²SCAN against r²SCAN+rVV10": {"on_each_member's_sign": {"agree": 3, "disagree": 0}, "on_each_pair's_order": {"agree": 3, "disagree": 0}, "mean_difference": -11.4, "mean_absolute_difference_as_percent_of_the_mean_size": 12.4, "mean_absolute_difference_in_changes_between_members_as_percent_of_their_mean_size": 19.4}, "PBEsol against r²SCAN+rVV10": {"on_each_member's_sign": {"agree": 3, "disagree": 0}, "on_each_pair's_order": {"agree": 3, "disagree": 0}, "mean_difference": -5.73, "mean_absolute_difference_as_percent_of_the_mean_size": 6.2, "mean_absolute_difference_in_changes_between_members_as_percent_of_their_mean_size": 18.6}, "LDA against r²SCAN+rVV10": {"on_each_member's_sign": {"agree": 3, "disagree": 0}, "on_each_pair's_order": {"agree": 3, "disagree": 0}, "mean_difference": 2.3, "mean_absolute_difference_as_percent_of_the_mean_size": 2.5, "mean_absolute_difference_in_changes_between_members_as_percent_of_their_mean_size": 16.7}, "HSE06 against r²SCAN+rVV10": {"on_each_member's_sign": {"agree": 3, "disagree": 0}, "on_each_pair's_order": {"agree": 3, "disagree": 0}, "mean_difference": -15.0, "mean_absolute_difference_as_percent_of_the_mean_size": 16.3, "mean_absolute_difference_in_changes_between_members_as_percent_of_their_mean_size": 31.0}}}, {"quantity": "the barrier to uniform reversal across the cation planes, in meV per formula unit", "methods_and_checks": ["DFT, from structures that the learned potential PET-MAD proposed. Each semilocal functional has its own relaxations, and any other method is a single point on those of r²SCAN+rVV10. A barrier is its top over the starting state, so it leaves out the larger climb from any lower structure on the way. Barriers have no measured values. The nearest checks against measurements follow, for r²SCAN+rVV10. The steepest slope of a uniform reversal's energy against its polarisation, on the route where it's least, against the coercive fields along c of (111) HfO2 films with Ce, Y or Zr: 7.7 times as large on 5 values (mark 50%). This missed our marks. Films switch by nuclei and moving walls."], "members": [{"member": "Hf0.5Zr0.5O2", "r²SCAN+rVV10": 103.5, "r²SCAN": 112.5, "PBEsol": 107.1, "LDA": 105.7, "HSE06": 127.0}, {"member": "HfO2", "r²SCAN+rVV10": 118.8, "r²SCAN": 128.5, "PBEsol": 121.4, "LDA": 119.7, "HSE06": 142.2}, {"member": "ZrO2", "r²SCAN+rVV10": 87.8, "r²SCAN": 96.7, "PBEsol": 92.7, "LDA": 91.4, "HSE06": 112.2}], "agreement": {"margin": 2.0, "all methods": {"on_each_member's_sign": {"agree": 3, "disagree": 0}, "on_each_pair's_order": {"agree": 3, "disagree": 0}}, "r²SCAN against r²SCAN+rVV10": {"on_each_member's_sign": {"agree": 3, "disagree": 0}, "on_each_pair's_order": {"agree": 3, "disagree": 0}, "mean_difference": 9.2, "mean_absolute_difference_as_percent_of_the_mean_size": 8.9, "mean_absolute_difference_in_changes_between_members_as_percent_of_their_mean_size": 2.6}, "PBEsol against r²SCAN+rVV10": {"on_each_member's_sign": {"agree": 3, "disagree": 0}, "on_each_pair's_order": {"agree": 3, "disagree": 0}, "mean_difference": 3.7, "mean_absolute_difference_as_percent_of_the_mean_size": 3.6, "mean_absolute_difference_in_changes_between_members_as_percent_of_their_mean_size": 7.4}, "LDA against r²SCAN+rVV10": {"on_each_member's_sign": {"agree": 3, "disagree": 0}, "on_each_pair's_order": {"agree": 3, "disagree": 0}, "mean_difference": 2.23, "mean_absolute_difference_as_percent_of_the_mean_size": 2.2, "mean_absolute_difference_in_changes_between_members_as_percent_of_their_mean_size": 8.7}, "HSE06 against r²SCAN+rVV10": {"on_each_member's_sign": {"agree": 3, "disagree": 0}, "on_each_pair's_order": {"agree": 3, "disagree": 0}, "mean_difference": 23.8, "mean_absolute_difference_as_percent_of_the_mean_size": 23.0, "mean_absolute_difference_in_changes_between_members_as_percent_of_their_mean_size": 3.2}}}, {"quantity": "the barrier on the lowest free path found, in meV per formula unit", "methods_and_checks": ["DFT, from structures that the learned potential PET-MAD proposed. Each semilocal functional has its own relaxations, and any other method is a single point on those of r²SCAN+rVV10. A barrier is its top over the starting state, so it leaves out the larger climb from any lower structure on the way. On a free path the rows of atoms needn't reverse in step, so its barrier depends on the cell's size. The main method is r²SCAN+rVV10. The other methods have only the saddle that is highest in the main one. Barriers have no measured values. The nearest checks against measurements follow, for r²SCAN+rVV10. The steepest slope of a uniform reversal's energy against its polarisation, on the route where it's least, against the coercive fields along c of (111) HfO2 films with Ce, Y or Zr: 7.7 times as large on 5 values (mark 50%). This missed our marks. Films switch by nuclei and moving walls."], "members": [{"member": "Hf0.5Zr0.5O2", "r²SCAN+rVV10": 38.0, "r²SCAN": 37.6, "PBEsol": 33.5, "LDA": 36.8, "HSE06": 40.0}, {"member": "HfO2", "note": "Its own record lists a doubt. The free path's top lies at 1.46 eV a cell in PET-MAD and 1.30 in r²SCAN+rVV10, where an atom has moved 0.56 Å from the path. So the search is a poor guide here, and it wasn't tested that this saddle still joins the two states.", "r²SCAN+rVV10": 40.5, "r²SCAN": 39.8, "PBEsol": 36.0, "LDA": 39.0, "HSE06": 42.7}, {"member": "ZrO2", "r²SCAN+rVV10": 32.0, "r²SCAN": 31.9, "PBEsol": 28.3, "LDA": 31.6, "HSE06": 34.9}], "agreement": {"margin": 2.0, "all methods": {"on_each_member's_sign": {"agree": 3, "disagree": 0}, "on_each_pair's_order": {"agree": 3, "disagree": 0}}, "r²SCAN against r²SCAN+rVV10": {"on_each_member's_sign": {"agree": 3, "disagree": 0}, "on_each_pair's_order": {"agree": 3, "disagree": 0}, "mean_difference": -0.4, "mean_absolute_difference_as_percent_of_the_mean_size": 1.1, "mean_absolute_difference_in_changes_between_members_as_percent_of_their_mean_size": 7.1}, "PBEsol against r²SCAN+rVV10": {"on_each_member's_sign": {"agree": 3, "disagree": 0}, "on_each_pair's_order": {"agree": 3, "disagree": 0}, "mean_difference": -4.23, "mean_absolute_difference_as_percent_of_the_mean_size": 11.5, "mean_absolute_difference_in_changes_between_members_as_percent_of_their_mean_size": 9.4}, "LDA against r²SCAN+rVV10": {"on_each_member's_sign": {"agree": 3, "disagree": 0}, "on_each_pair's_order": {"agree": 3, "disagree": 0}, "mean_difference": -1.03, "mean_absolute_difference_as_percent_of_the_mean_size": 2.8, "mean_absolute_difference_in_changes_between_members_as_percent_of_their_mean_size": 12.9}, "HSE06 against r²SCAN+rVV10": {"on_each_member's_sign": {"agree": 3, "disagree": 0}, "on_each_pair's_order": {"agree": 3, "disagree": 0}, "mean_difference": 2.37, "mean_absolute_difference_as_percent_of_the_mean_size": 6.4, "mean_absolute_difference_in_changes_between_members_as_percent_of_their_mean_size": 10.6}}}, {"quantity": "the polarisation that reverses by the tetragonal structure, in μC/cm²", "methods_and_checks": ["DFT, from structures that the learned potential PET-MAD proposed. Each semilocal functional has its own relaxations, and any other method is a single point on those of r²SCAN+rVV10. The nearest checks against measurements follow, for r²SCAN+rVV10. The polarisation by the tetragonal route, against spontaneous ones inferred from Y-doped HfO2 films: 12% off on 3 values (mark 20%). This met our marks. That polarisation, against √3 times the remanent one of (111) HfO2 films with Ce, Y or Zr: 2.1 times as large on 5 values (mark 20%); the changes are 46% off; 2 of 2 go the right way. This missed our marks. A remanent value counts only the part of a film that is polar and switches."], "members": [{"member": "Hf0.5Zr0.5O2", "r²SCAN+rVV10": 60.0, "r²SCAN": 57.9, "PBEsol": 60.3, "LDA": 62.4}, {"member": "HfO2", "r²SCAN+rVV10": 59.4, "r²SCAN": 57.2, "PBEsol": 59.5, "LDA": 62.0}, {"member": "ZrO2", "r²SCAN+rVV10": 60.4, "r²SCAN": 58.2, "PBEsol": 60.8, "LDA": 62.7}], "agreement": {"margin": 0.3, "all methods": {"on_each_member's_sign": {"agree": 3, "disagree": 0}, "on_each_pair's_order": {"agree": 2, "disagree": 0, "too_close_to_tell": 1}}, "r²SCAN against r²SCAN+rVV10": {"on_each_member's_sign": {"agree": 3, "disagree": 0}, "on_each_pair's_order": {"agree": 2, "disagree": 0, "too_close_to_tell": 1}, "mean_difference": -2.17, "mean_absolute_difference_as_percent_of_the_mean_size": 3.6, "mean_absolute_difference_in_changes_between_members_as_percent_of_their_mean_size": 10.0}, "PBEsol against r²SCAN+rVV10": {"on_each_member's_sign": {"agree": 3, "disagree": 0}, "on_each_pair's_order": {"agree": 3, "disagree": 0}, "mean_difference": 0.267, "mean_absolute_difference_as_percent_of_the_mean_size": 0.4, "mean_absolute_difference_in_changes_between_members_as_percent_of_their_mean_size": 30.0}, "LDA against r²SCAN+rVV10": {"on_each_member's_sign": {"agree": 3, "disagree": 0}, "on_each_pair's_order": {"agree": 2, "disagree": 0, "too_close_to_tell": 1}, "mean_difference": 2.43, "mean_absolute_difference_as_percent_of_the_mean_size": 4.1, "mean_absolute_difference_in_changes_between_members_as_percent_of_their_mean_size": 30.0}}}, {"quantity": "the polarisation that reverses across the cation planes, in μC/cm²", "methods_and_checks": ["DFT, from structures that the learned potential PET-MAD proposed. Each semilocal functional has its own relaxations, and any other method is a single point on those of r²SCAN+rVV10. The nearest checks against measurements follow, for r²SCAN+rVV10. The polarisation by the tetragonal route, against spontaneous ones inferred from Y-doped HfO2 films: 12% off on 3 values (mark 20%). This met our marks. That polarisation, against √3 times the remanent one of (111) HfO2 films with Ce, Y or Zr: 2.1 times as large on 5 values (mark 20%); the changes are 46% off; 2 of 2 go the right way. This missed our marks. A remanent value counts only the part of a film that is polar and switches."], "members": [{"member": "Hf0.5Zr0.5O2", "r²SCAN+rVV10": 59.5, "r²SCAN": 61.0, "PBEsol": 59.5, "LDA": 59.3}, {"member": "HfO2", "r²SCAN+rVV10": 61.1, "r²SCAN": 62.6, "PBEsol": 61.0, "LDA": 60.6}, {"member": "ZrO2", "r²SCAN+rVV10": 58.3, "r²SCAN": 59.8, "PBEsol": 58.4, "LDA": 58.3}], "agreement": {"margin": 0.3, "all methods": {"on_each_member's_sign": {"agree": 3, "disagree": 0}, "on_each_pair's_order": {"agree": 3, "disagree": 0}}, "r²SCAN against r²SCAN+rVV10": {"on_each_member's_sign": {"agree": 3, "disagree": 0}, "on_each_pair's_order": {"agree": 3, "disagree": 0}, "mean_difference": 1.5, "mean_absolute_difference_as_percent_of_the_mean_size": 2.5, "mean_absolute_difference_in_changes_between_members_as_percent_of_their_mean_size": 0.0}, "PBEsol against r²SCAN+rVV10": {"on_each_member's_sign": {"agree": 3, "disagree": 0}, "on_each_pair's_order": {"agree": 3, "disagree": 0}, "mean_difference": 0.0, "mean_absolute_difference_as_percent_of_the_mean_size": 0.1, "mean_absolute_difference_in_changes_between_members_as_percent_of_their_mean_size": 7.1}, "LDA against r²SCAN+rVV10": {"on_each_member's_sign": {"agree": 3, "disagree": 0}, "on_each_pair's_order": {"agree": 3, "disagree": 0}, "mean_difference": -0.233, "mean_absolute_difference_as_percent_of_the_mean_size": 0.4, "mean_absolute_difference_in_changes_between_members_as_percent_of_their_mean_size": 17.9}}}]}